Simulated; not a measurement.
{"formula": "YMn4Si2", "space_group": "Cmmm", "property": "magnetic ordering temperature, exchange couplings and magnons", "method": {"name": "r²SCAN linear response, with a classical Monte Carlo", "program": "The DFT code and UppASD 6.0.2"}, "notes": ["These values belong to the calculated collinear order, which may well not be the real one, and another order would have others.", "The spins are turned slightly, with all the electrons free to relax, and the energy is mapped on E = −Σ J e·e over pairs of unit vectors, so a positive J favours parallel spins.", "The model leaves out anisotropy, which can hold a collinear order against a small gain.", "The Curie–Weiss temperature is much rougher than an ordering temperature, and can have the wrong sign where couplings compete.", "A coupling's neighbours are the number of such pairs that an atom of its first site has, on average.", "An element's sites are numbered as they come in the structure.", "The remaining notes are on the crystal's structure and ground state.", "r²SCAN can give a metal moments that are too large, or that the real one lacks, and can choose the wrong order.", "r²SCAN's large moments on Mn made several metals' volumes over 5% too large in our tests."], "caution": "Some of these results are doubtful; see the notes after them.", "values": {"neel_temperature_K": null, "mean_field_temperature_K": null, "curie_weiss_temperature_K": -1240, "model_keeps_the_order": false, "magnon_bandwidth_meV": null, "mean_spins_with_what_they_induce_μB": {"Mn1": 3.44, "Mn2": 2.7}, "chief_couplings": [{"pair": "Mn2–Mn2", "distance_Å": 2.61, "neighbours": 2, "spins": "parallel", "J_meV": -223.2}, {"pair": "Mn2–Mn2", "distance_Å": 3.89, "neighbours": 2, "spins": "parallel", "J_meV": 15.4}, {"pair": "Mn2–Mn2", "distance_Å": 6.09, "neighbours": 2, "spins": "parallel", "J_meV": 12.4}, {"pair": "Mn2–Mn2", "distance_Å": 9.13, "neighbours": 4, "spins": "opposed", "J_meV": -9.6}, {"pair": "Mn1–Mn1", "distance_Å": 2.64, "neighbours": 2, "spins": "parallel", "J_meV": 5.4}, {"pair": "Mn1–Mn1", "distance_Å": 3.89, "neighbours": 2, "spins": "parallel", "J_meV": 24.2}, {"pair": "Mn1–Mn1", "distance_Å": 3.99, "neighbours": 2, "spins": "parallel", "J_meV": 17.7}, {"pair": "Mn1–Mn1", "distance_Å": 4.78, "neighbours": 4, "spins": "parallel", "J_meV": -16.3}, {"pair": "Mn1–Mn2", "distance_Å": 2.66, "neighbours": 2, "spins": "opposed", "J_meV": -65.6}, {"pair": "Mn1–Mn2", "distance_Å": 2.79, "neighbours": 4, "spins": "opposed", "J_meV": 4.3}, {"pair": "Mn1–Mn2", "distance_Å": 4.72, "neighbours": 4, "spins": "opposed", "J_meV": -13.6}]}, "structure": {"cell": {"a": 3.895, "b": 14.029, "c": 3.99}, "sites": [["Y", "2a", 0, 0, 0], ["Mn", "4i", 0, 0.3134, 0], ["Mn", "4j", 0, 0.1883, 0.5], ["Si", "4j", 0, 0.4143, 0.5]], "relaxed_in": "r²SCAN", "starting_structure": "a calculated one, made by putting other elements into a structure from the Materials Project or the Crystallography Open Database and relaxing it with the learned potential PET-OMat"}, "ground_state": {"method": "r²SCAN", "program": "dft", "energy_above_hull_meV_per_atom": 52, "magnetic_order": "antiferromagnetic"}, "notes_on_the_results": {"notes": ["In this calculation it is a metal.", "All of one atom's couplings add up to: Mn1 +274, Mn2 −228 meV. In such a sum each counts as positive where it favours this order. The model fades them out between 12 and 24 Å, and each sum is of the faded ones, though the chief couplings are given whole. Couplings that aren't listed change these sums markedly. In the model, parallel spins lie 204 meV per spin above this order, with the structure held.", "Cooled in UppASD, the model ends in another collinear order, 250 meV per spin below this order. That gain is 95.6% of the cooled state's energy. In that state the Mn2–Mn2 pairs at 2.61 Å that are parallel in this order have a mean cosine of −1.00, and the Mn1–Mn1 pairs at 4.78 Å that are parallel in this order have a mean cosine of −1.00.", "In a classical Monte Carlo (UppASD) the cooled state orders at 1360 K, against 2250 K in mean field. Since that state isn't the collinear order that was calculated, neither of its temperatures is given as a value. Couplings from small turns may not hold so far from the calculated order, so they suggest only that turning some spins would lower it.", "The response is on a k-mesh of 400 points, with a smearing of 0.1 eV.", "A metal's distant couplings converge slowly. In our test on 142 metals of up to 16 atoms, by the force theorem, a k-mesh 1.5 times as fine, with the couplings faded out by 36 Å, changed the mean-field temperature by a median 1%. It changed those stiffnesses and magnon speeds that we would give as values by a median 3%, and one in ten by over 14%, and it reversed the order's stability against small turns in 9 of the metals.", "The remaining notes are on the crystal's structure and ground state.", "The crystal lies 52 meV per atom above another structure of this formula, one built by analogy with a form of YRe₄Si₂, in space group P4_2/mnm."]}, "run_times": {"this_property": ["r²SCAN single point (14 atoms, 64 k-points, spin-polarised, light settings): 19 s on 4 vCPUs (AMD EPYC).", "r²SCAN single point with exchange couplings (14 atoms, 400 k-points, spin-polarised): 26 min on 16 vCPUs (Intel Xeon).", "UppASD, classical Heisenberg Monte Carlo temperature scan with the model's ground state (8 spins and 8,424 couplings per cell, supercells of some thousands of spins): 20 min on 4 vCPUs (Intel Xeon).", "Together these used 8.3 vCPU-hours."]}}